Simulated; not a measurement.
{"material": "amorphous Ga₂₂Se₇₈", "family": "selector and phase-change alloys", "design": {"base": "Se", "second": "Ga", "second_percent": 22, "third": null, "third_percent": 0, "fourth": null, "fourth_percent": 0}, "nominal_atomic_percent": {"Ga": 22.0, "Se": 78.0}, "method": "One cell of this glass. A learned potential (a NEP) made a melt of about 100 atoms at 1400 K. The DFT code then cooled it on r²SCAN+rVV10's own forces, from 1200 to 300 K at 14 K/ps under 0.3 GPa, at Γ, with large-core PAW datasets, a cutoff of 300 eV, a smearing of 0.15 eV, steps of 10 fs and a loose convergence of the electrons. It then relaxed the atoms and the volume at 0 K, with its usual datasets. One cell's values scatter about the glass's. The load was chosen to bring six trial glasses near their measured densities when a learned potential cooled them. So fast a quench leaves more disorder than a real glass has, and the composition may really crystallise or unmix. The DFT code calculated the cells in r²SCAN+rVV10 at Γ, without spin. A cell counts as relaxed if no force is over 0.15 eV/Å. A learned potential proposes how the ions follow a strain or a field, and directions in which it slides are pinned. That can leave one cell's modulus a fifth too high. The moduli are Voigt's averages, an upper bound. Neighbours are counted within 0.4 Å of the sum of their covalent radii but not across four-membered rings, and their means are over the atoms. The mean bond length averages each kind of bond's median. The formation energy is from the elements' crystals, in the same build and at the same cutoff but on their own k-meshes, with no correction. The electrons' responses are plain r²SCAN's. ε∞ and the Born charges are by perturbation theory, on a shifted 2×2×2 mesh. The spectrum is the DFT code's, of independent electrons on a 2×2×2 mesh, with the empty bands raised by HSE06's shift. Tauc's line is fitted where α is 100,000 to 400,000 per cm. The index is at 1550 nm, from that spectrum alone. The index leaves out the defects' absorption, below the Tauc gap or under 0.25 eV in r²SCAN. From that cut up to the foot of the range of Tauc's fit, or to 0.2 eV above the cut if that is higher, ε₂ is capped by a curve of Tauc's form, (1 − cut/E)², which is scaled to meet the spectrum there, so that ε₂ falls to zero with no step. That shape is a choice. The cut, and the share of ε₂ that the cap keeps, are the whole glass's. A nearly gapless cell's index can be a fifth from the others'. The gap between a cell's HSE06 levels is left out where its gap at Γ in r²SCAN+rVV10 is under 0.25 eV, as such a cell may have a lower state with spin.", "check_against_measurements": "None of these values has been checked against measurements.", "atoms_in_the_cell": {"Ga": 22, "Se": 78}, "density_g_per_cm3": 4.548, "youngs_modulus_gpa": null, "mean_coordination": 2.66, "mean_bond_length_angstrom": 2.414, "formation_energy_ev_per_atom": -0.273, "refractive_index": 2.66, "tauc_gap_ev": 1.661, "bulk_modulus_gpa": null, "shear_modulus_gpa": null, "hse06_gap_between_levels_at_gamma_ev": null, "failures": ["It gave no response to a field. Its gap in r²SCAN is under 0.25 eV, at Γ or on a 2×2×2 mesh, which is too narrow for a response to a field."], "structure_relaxed_by_dft": {"cubic_cell_side_angstrom": 14.11, "positions_angstrom": {"Ga": [[13.908, 13.069, 13.478], [4.04, 10.716, 1.116], [1.477, 8.38, 1.614], [12.105, 3.529, 2.091], [6.301, 0.763, 7.482], [9.733, 1.884, 4.136], [7.323, 11.845, 9.298], [11.554, 4.45, 6.203], [11.895, 7.872, 7.18], [9.912, 9.149, 10.0], [1.704, 0.954, 11.86], [8.938, 12.717, 5.493], [3.762, 2.243, 10.051], [1.002, 8.953, 5.729], [8.188, 9.282, 6.751], [7.489, 9.503, 3.009], [8.896, 3.195, 13.424], [7.515, 8.579, 12.465], [11.872, 1.952, 12.693], [11.6, 13.615, 1.724], [0.377, 3.897, 9.034], [4.135, 8.086, 4.253]], "Se": [[11.37, 8.122, 11.566], [4.405, 3.685, 1.361], [7.388, 10.857, 5.045], [11.839, 12.483, 12.413], [8.12, 10.901, 12.737], [11.107, 5.114, 3.738], [10.292, 6.118, 7.411], [3.632, 2.383, 6.003], [11.953, 1.406, 3.231], [7.961, 7.652, 10.076], [7.938, 3.496, 6.357], [1.41, 1.702, 9.468], [5.834, 3.485, 3.245], [6.036, 13.208, 10.817], [2.002, 0.992, 2.863], [13.892, 4.464, 6.733], [3.185, 11.274, 7.103], [2.224, 6.137, 11.518], [3.288, 11.282, 9.429], [6.414, 10.309, 1.053], [7.077, 2.826, 8.44], [5.084, 0.674, 5.423], [5.158, 8.309, 12.664], [0.317, 4.225, 2.001], [12.832, 8.41, 4.967], [13.598, 12.357, 1.615], [10.786, 2.254, 10.588], [7.694, 5.226, 12.594], [1.419, 3.028, 3.778], [12.997, 0.975, 7.02], [11.285, 12.346, 5.331], [0.862, 11.088, 6.786], [0.747, 4.468, 12.292], [7.125, 0.102, 0.25], [11.022, 10.288, 1.59], [9.127, 5.58, 10.709], [2.96, 6.655, 2.59], [9.296, 11.394, 10.694], [2.318, 9.634, 13.966], [13.066, 4.65, 10.791], [14.067, 1.469, 13.514], [8.161, 7.062, 5.829], [2.582, 9.17, 10.139], [3.657, 10.469, 3.608], [9.608, 8.552, 2.304], [2.829, 7.506, 6.135], [8.651, 1.774, 11.51], [13.08, 9.712, 11.722], [3.777, 1.997, 12.392], [8.063, 2.056, 1.217], [10.613, 0.037, 13.644], [4.518, 7.861, 10.46], [4.425, 5.958, 0.812], [10.443, 9.797, 7.711], [1.345, 10.026, 3.446], [13.757, 6.399, 3.589], [1.638, 12.665, 12.05], [3.749, 12.998, 0.333], [8.456, 6.974, 14.062], [6.543, 9.78, 8.43], [4.903, 4.303, 5.212], [4.5, 4.261, 8.988], [8.961, 4.078, 3.446], [2.42, 5.461, 9.237], [9.775, 12.158, 2.406], [0.888, 13.548, 4.342], [8.297, 13.486, 7.743], [13.816, 7.821, 8.613], [5.24, 0.084, 1.672], [1.143, 0.372, 6.467], [11.984, 13.05, 7.497], [13.377, 7.461, 1.524], [13.751, 10.024, 9.433], [8.15, 0.169, 3.892], [4.631, 0.04, 9.137], [6.476, 7.458, 3.944], [10.172, 2.446, 6.525], [11.176, 3.989, 13.952]]}}, "notes_on_the_results": {"why_null": "Values of hse06_gap_between_levels_at_gamma_ev that aren't known to be sound are left out. Values of youngs_modulus_gpa, bulk_modulus_gpa and shear_modulus_gpa that aren't known to be sound are left out."}, "run_times": ["melt and quench on a learned NEP in LAMMPS, and an anneal on PET-MAD-S 1.6, of which only 4 hot melts are used here, 6 runs (100 atoms): 743 to 1,315 s each on 4 vCPUs (AMD EPYC, Intel Xeon).", "r²SCAN+rVV10 dynamics in the DFT code, for one of a quench's four stages, 16 runs (100 atoms): 167 to 242 s each on one H100.", "r²SCAN+rVV10 relaxation, 4 runs (100 atoms): 108 to 417 s each on 8 vCPUs (AMD EPYC, Intel Xeon).", "r²SCAN optical spectrum and HSE06 levels in the DFT code, 4 runs (100 atoms): 126 to 255 s each on 16 vCPUs (AMD EPYC, Intel Xeon).", "r²SCAN+rVV10 elastic constants in the DFT code, with the ions' moves proposed by the learned potential PET-MAD-S 1.6, 4 runs (100 atoms): 175 to 422 s each on 16 vCPUs (AMD EPYC, Intel Xeon).", "r²SCAN response to a field in the DFT code (100 atoms): 25 s on one H100.", "r²SCAN+rVV10 force constants in the DFT code, along moves proposed by the learned potential PET-MAD-S 1.6 (100 atoms): 158 s on 16 vCPUs (AMD EPYC)."]}